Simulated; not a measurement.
{"formula": "Ti6InGa2", "space_group": "P4_2/mnm", "property": "altermagnetism and spin splitting", "method": {"name": "r²SCAN", "program": "dft", "known_error": "Its classing of a given order agreed with a second analysis for all 137 antiferromagnets in our tests, so it is as sure as the calculated order and structure."}, "notes": ["The remaining notes are on the crystal's structure and ground state.", "r²SCAN can give a metal moments that are too large, or that the real one lacks, and can choose the wrong order."], "caution": "The crystal's structure or ground state is in some doubt; see the notes after the results.", "values": {"is_altermagnet": false, "largest_spin_moment_within_a_sphere_μB": 0.83, "best_other_order_less_best_altermagnet_meV_per_magnetic_atom": -9.8}, "structure": {"cell": {"a": 8.84, "c": 3.936}, "sites": [["Ti", "4f", 0.3314, 0.3314, 0], ["Ti", "8i", 0.0138, 0.6643, 0], ["In", "2a", 0, 0, 0], ["Ga", "4g", 0.3274, 0.6726, 0]], "relaxed_in": "r²SCAN", "starting_structure": "a calculated one from the Alexandria database"}, "ground_state": {"method": "r²SCAN", "program": "dft", "energy_above_hull_meV_per_atom": 75, "magnetic_order": "antiferromagnetic"}, "notes_on_the_results": {"notes": ["In the calculated order, spins are parallel out to 2.82 Å, and opposed in all of the Ti2–Ti2 pairs at 2.92 Å and in all of the Ti1–Ti2 pairs at 3.05 Å. That leaves out the Ti atoms with smaller moments. An element's sites are numbered as they come in the structure. The real crystal's pattern can be another.", "It isn't an altermagnet, since an inversion takes one spin's atoms to the other's, which makes the two spins' bands the same at every k-point. Of the orders that were searched, the best altermagnet lies 9.8 meV per magnetic atom higher. That compares the best order of each sort on the structure and k-points of the search's rougher runs, and so leaves out what each gains by relaxing.", "The remaining notes are on the crystal's structure and ground state.", "In its magnetic order, a distortion shifts atoms by up to 0.02 Å, which is averaged out in the structure that is given."]}}